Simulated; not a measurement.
{"film": "porous organosilicate glass (SiCOH) with two methyl groups to three Si", "guest": "V", "method": "Plane-wave PAW DFT in our DFT code, at Γ, in fixed periodic cells with one added atom of the guest. Many starts were proposed by a learned potential, and r²SCAN found every structure here, with a cutoff of 330 eV, coarse grids and a held total spin. Energies are single points at those structures, with a free spin and the program's search for lower electronic states, in r²SCAN, r²SCAN+rVV10 and PBEsol at 570 eV, and in HSE06 and DD-PBE0 at 510 eV. (The cutoffs are smooth, and the program's warnings quote their upper ends, 10% higher.) Another method may prefer another site, spin or path than r²SCAN's. DD-PBE0 is PBE0 with 1/ε∞ of exact exchange, here 0.54. A full shell with a wide gap was tested for a magnetic state only in r²SCAN. There is no spin–orbit coupling, and no thermal or zero-point term. A cell's highest filled and lowest empty Kohn–Sham levels are given where they lie at the guest, shifted for its images, which can put them outside the gap.", "cells": "The film is modelled by 5 periodic cells, with no surface, which were chosen from 12 for a low energy and a wide gap. Each was built from chosen groups, with no dangling bond, by Wooten, Winer and Weaire's bond switching on our own rough springs, at a chosen 1.12 g/cm³ and around a pore about 1 nm wide, so its chemistry is assumed, and a deposited film has more defects. The learned potential PET-MAD-S 1.6 then relaxed each, with or without a brief anneal, and kept whichever of 50 or more local disturbances lowered it, and r²SCAN+rVV10 relaxed it to zero stress. This record uses 3 of them.", "check_against_measurements": "We found no measured energy of solution or charge level to check these against. Ten ions' bonds in silica, two silicate glasses and As₂Se₃ were a mean of 3.7% from those in X-ray absorption, and mostly too long, which missed our mark of 3%. The measured ions have compensating charges nearby, which these lack, and six are in a glass of another composition.", "known_errors": "Cells scatter by a median 0.14 eV, and in 10 trials another seed's first search moved the stablest energy by a mean of 0.15 eV (each about 6% of a typical one), and at worst by 0.65 eV. In cells four times as large, 9 energies at charge +1 moved by a mean of 0.02 eV (about 1%), 16 at +2 by 0.10 eV (2%), and 10 at higher charges by 0.25 eV (5%), and at worst by 0.53 eV. About a tenth of charged sites have a potential that is centred away from the guest, and can be further off. VASP's r²SCAN, at the same structures, differed from 21 energies of solution by a mean of 0.04 eV (1.5%). A search twice as hard found a site over 0.1 eV lower for 16 of 81 charges, and ended that much higher for 3. Real films have rarer and deeper sites, and other defects, than a few small cells do, and their density may differ.", "film_alone": {"atoms_in_a_cell": {"Si": 27, "C": 18, "O": 45, "H": 54}, "density_g_per_cm3": 1.29, "r²SCAN_permittivity_at_Γ_as_a_median_of_three_cells": {"static": 2.59, "optical": 1.85}, "gap_at_Γ_eV": {"r²SCAN": 6.39, "r²SCAN+rVV10": 6.26, "PBEsol": 5.65, "HSE06": 7.02, "DD-PBE0": 10.24}}, "definitions": "An energy of solution is that of moving one atom from its own crystal (bcc V, relaxed in each semilocal method on a dense mesh), or from the vacuum, to the lowest site found in a cell. Any electrons go to or from the middle of that method's gap. A real contact sets another Fermi level, and each eV higher adds the charge × 1 eV, so a negative energy needn't mean that the metal dissolves. A charge is the whole cell's, and needn't be the guest's oxidation state. Its images are corrected by Kumagai and Oba's scheme. Charges from 0 to +2 were tried. A learned potential relaxed over 100 starts in a cell, in its voids and its bonds, and at each charge r²SCAN relaxed the lowest few and some others. The guest replaces no atom, so a slow reaction with the film could end lower. A charge has values only if r²SCAN leaves no loose electron, hole or spin in the film in at least half of the cells, though the film's own bonds may take up or give a pair of electrons. A level under 0 or over the gap lies in a band. Two of the film's atoms count as bonded up to 0.33 Å over their covalent radii's sum, unless both are Si, Ge, B or P and they share two or more N, O or C neighbours. A bond is listed as broken or made only if their distance also changes by over 0.5 Å, and a metal's contacts with metals, Si or Ge aren't listed.", "stablest_charge_at_mid-gap": {"r²SCAN": "+1", "r²SCAN+rVV10": "+1", "PBEsol": "+1", "HSE06": "+1", "DD-PBE0": "+2"}, "its_mean_energy_of_solution_eV": {"from_its_crystal": {"r²SCAN": 2.27, "r²SCAN+rVV10": 2.21, "PBEsol": 3.24}, "from_the_free_atom": {"r²SCAN": -2.38, "r²SCAN+rVV10": -2.71, "PBEsol": -2.74, "HSE06": -2.46, "DD-PBE0": -3.48}}, "references'_moments_μB": {"the_free_atom": 5.0}, "mean_charge_levels_over_the_valence_edge_eV": {"r²SCAN": {"+2/+1": 2.56, "+1/0": 3.8}, "r²SCAN+rVV10": {"+2/+1": 2.57, "+1/0": 3.83}, "PBEsol": {"+2/+1": 2.19, "+1/0": 3.49}, "HSE06": {"+2/+1": 3.29, "+1/0": 4.53}, "DD-PBE0": {"+2/+1": 5.58, "+1/0": 6.77}}, "methods_agree_on": {"the_stablest_charge": false, "the_sign_from_its_crystal": true, "the_sign_from_the_free_atom": true}, "by_charge": {"0": {"mean_from_its_crystal_eV": {"r²SCAN": 2.88, "r²SCAN+rVV10": 2.91, "PBEsol": 3.9}, "mean_from_the_free_atom_eV": {"r²SCAN": -1.77, "r²SCAN+rVV10": -2.0, "PBEsol": -2.08, "HSE06": -1.44, "DD-PBE0": -1.36}, "r²SCAN_lowest_sites": {"cell 1": {"from_its_crystal_eV": 2.85, "film's_bonds_changed": {"broken": {"C–H": 1}}, "neighbours_Å": "H 1.73, C 2.19, O 2.24, O 2.33, O 2.44", "guest's_Bader_charge_e": 1.29, "cell's_moment_μB": 3.0, "guest's_Hirshfeld_moment_μB": 2.75, "highest_filled_level": {"over_the_film's_valence_edge_eV": 4.54, "share_on_the_guest": 0.81}, "lowest_empty_level": {"over_the_film's_valence_edge_eV": 6.15, "share_on_the_guest": 0.57}, "atoms_within_3.6_Å_of_the_guest_xyz": "H -0.50 -1.49 0.72; C -1.85 0.90 -0.76; O 0.36 0.96 1.99; O 2.30 -0.31 0.14; O 1.38 1.62 -1.18; H -2.67 0.52 -0.14; H -2.03 0.59 -1.80; Si 2.77 1.13 -0.48; Si -1.60 2.67 -0.62; O -0.81 3.02 0.80; Si -0.50 2.37 2.23; Si 1.03 0.01 3.17; O 1.93 -1.17 2.54; Si 2.86 -1.41 1.24"}, "cell 2": {"from_its_crystal_eV": 3.08, "film's_bonds_changed": {"broken": {"C–H": 1}}, "neighbours_Å": "H 1.72, C 2.15, O 2.16, O 2.47", "guest's_Bader_charge_e": 1.24, "cell's_moment_μB": 3.0, "guest's_Hirshfeld_moment_μB": 2.82, "highest_filled_level": {"over_the_film's_valence_edge_eV": 3.71, "share_on_the_guest": 0.85}, "lowest_empty_level": {"over_the_film's_valence_edge_eV": 5.47, "share_on_the_guest": 0.76}, "atoms_within_3.6_Å_of_the_guest_xyz": "H -0.34 0.91 -1.42; C -1.36 -1.66 0.14; O 0.00 0.71 2.04; O 1.72 1.70 0.51; H -0.72 -2.50 0.44; H -1.75 -1.89 -0.86; Si 1.40 1.58 2.10; Si -2.70 -1.48 1.34; H -1.67 2.52 -1.47; Si -1.10 0.36 3.24; H 2.32 -2.57 0.26; O -2.16 -0.66 2.66"}, "cell 3": {"from_its_crystal_eV": 2.7, "film's_bonds_changed": {"broken": {"Si–O": 1}}, "neighbours_Å": "O 1.86, O 2.16, Si 2.49", "guest's_Bader_charge_e": 1.21, "cell's_moment_μB": 3.0, "guest's_Hirshfeld_moment_μB": 2.75, "highest_filled_level": {"over_the_film's_valence_edge_eV": 3.36, "share_on_the_guest": 0.82}, "lowest_empty_level": {"over_the_film's_valence_edge_eV": 5.09, "share_on_the_guest": 0.81}, "atoms_within_3.6_Å_of_the_guest_xyz": "O 1.36 -0.06 -1.26; O -1.99 -0.40 0.74; Si 0.69 -1.48 1.88; O -2.20 1.38 -1.03; H 0.72 2.80 0.59; Si -2.83 0.98 0.40; Si 2.76 -0.87 -1.19; O -0.78 -2.25 2.19; O -0.42 1.35 2.93; Si -2.24 -1.71 1.81; O -2.45 2.10 1.49"}}}, "+1": {"mean_from_its_crystal_eV": {"r²SCAN": 2.27, "r²SCAN+rVV10": 2.21, "PBEsol": 3.24}, "mean_from_the_free_atom_eV": {"r²SCAN": -2.38, "r²SCAN+rVV10": -2.71, "PBEsol": -2.74, "HSE06": -2.46, "DD-PBE0": -3.02}, "r²SCAN_lowest_sites": {"cell 1": {"from_its_crystal_eV": 2.24, "charge_correction_in_that_eV": 0.52, "film's_bonds_changed": "none", "neighbours_Å": "O 2.15, O 2.18, O 2.22, O 2.29", "guest's_Bader_charge_e": 0.95, "cell's_moment_μB": 4.0, "guest's_Hirshfeld_moment_μB": 3.42, "highest_filled_level": {"over_the_film's_valence_edge_eV": 2.98, "share_on_the_guest": 0.88}, "lowest_empty_level": {"over_the_film's_valence_edge_eV": 5.09, "share_on_the_guest": 0.4}, "atoms_within_3.6_Å_of_the_guest_xyz": "O 1.00 1.47 -1.21; O -1.34 -1.55 0.74; O 1.63 0.05 1.50; O -0.93 -1.17 -1.74; Si -2.05 -1.87 -0.73; Si 2.22 0.60 -1.93; Si 0.45 -1.81 -2.40; H -1.79 2.52 -0.13; Si 2.94 -0.66 0.76; O 3.10 0.01 -0.70; O 1.48 -0.61 -2.75; O -0.19 -1.05 3.04; Si 1.06 -0.03 3.06; O 1.02 -2.82 -1.27; Si 0.27 2.96 -1.39; Si -1.09 -2.14 2.26; H -1.97 2.05 -1.83; C -1.54 2.79 -1.15"}, "cell 2": {"from_its_crystal_eV": 2.16, "charge_correction_in_that_eV": 0.52, "film's_bonds_changed": "none", "neighbours_Å": "O 2.18, O 2.22, O 2.28, O 2.32", "guest's_Bader_charge_e": 0.95, "cell's_moment_μB": 4.0, "guest's_Hirshfeld_moment_μB": 3.45, "highest_filled_level": {"over_the_film's_valence_edge_eV": 2.99, "share_on_the_guest": 0.77}, "atoms_within_3.6_Å_of_the_guest_xyz": "O -0.70 -1.99 0.54; O 0.48 2.02 -0.80; O 1.80 -0.72 1.19; O -1.75 0.92 -1.21; Si -1.13 2.42 -0.88; H 1.01 -0.39 -2.72; O 1.52 -2.45 -0.76; H -1.90 0.25 2.30; Si -0.01 -2.98 -0.59; H 0.15 1.35 2.72; Si 2.62 -1.81 0.25; O -1.60 2.84 0.60; Si -2.00 -2.11 1.60; O 2.82 1.14 -1.52; Si 1.81 -0.47 2.85; Si 1.97 2.50 -1.36; C -2.02 -0.72 2.79; C 1.14 1.21 3.15; O -0.74 -2.89 -2.02"}, "cell 3": {"from_its_crystal_eV": 2.42, "charge_correction_in_that_eV": 0.47, "film's_bonds_changed": "none", "neighbours_Å": "O 2.15, O 2.18, O 2.18, O 2.26", "guest's_Bader_charge_e": 0.92, "cell's_moment_μB": 4.0, "guest's_Hirshfeld_moment_μB": 3.5, "highest_filled_level": {"over_the_film's_valence_edge_eV": 2.81, "share_on_the_guest": 0.9}, "atoms_within_3.6_Å_of_the_guest_xyz": "O 0.54 -1.26 -1.66; O -0.21 1.61 1.45; O 1.27 1.69 -0.54; O -1.25 -1.88 -0.05; Si -0.86 -2.12 -1.62; Si 0.77 2.68 0.69; O 2.88 -0.16 -1.48; Si 2.14 -1.50 -2.04; Si 2.82 1.39 -1.08; H -2.84 1.20 -1.35; Si -0.64 1.39 3.05; H 0.38 0.83 -3.31; O -2.78 -0.95 1.78; H -0.35 -1.05 3.31; Si -2.38 -2.35 1.10; O -1.95 -1.49 -2.59"}}}, "+2": {"mean_from_its_crystal_eV": {"r²SCAN": 2.9, "r²SCAN+rVV10": 2.76, "PBEsol": 3.88}, "mean_from_the_free_atom_eV": {"r²SCAN": -1.74, "r²SCAN+rVV10": -2.15, "PBEsol": -2.1, "HSE06": -2.24, "DD-PBE0": -3.48}, "r²SCAN_lowest_sites": {"cell 1": {"from_its_crystal_eV": 2.66, "charge_correction_in_that_eV": 2.07, "film's_bonds_changed": "none", "neighbours_Å": "O 2.12, O 2.16, H 2.16, O 2.18, O 2.25, O 2.29", "guest's_Bader_charge_e": 1.53, "cell's_moment_μB": 3.0, "guest's_Hirshfeld_moment_μB": 2.7, "highest_filled_level": {"over_the_film's_valence_edge_eV": -0.47, "share_on_the_guest": 0.84}, "lowest_empty_level": {"over_the_film's_valence_edge_eV": 2.41, "share_on_the_guest": 0.8}, "atoms_within_3.6_Å_of_the_guest_xyz": "O -1.76 0.95 0.70; O -0.75 -1.06 -1.72; H 1.24 1.64 -0.66; O -0.06 -1.77 1.27; O 1.44 -1.59 -0.68; O 0.26 1.01 2.04; H 0.36 1.06 -2.19; C 0.78 1.91 -1.64; Si 1.44 -2.32 0.81; Si -1.37 0.90 2.33; Si 0.58 -2.02 -2.05; H 0.03 2.67 -1.47; Si -2.41 -1.35 -1.90; O -3.09 0.02 -1.36; O -1.68 -0.58 2.90; Si -3.30 0.88 0.00; Si -1.24 -2.08 2.45; O 2.55 -1.61 1.71; O 2.81 1.00 1.99"}, "cell 2": {"from_its_crystal_eV": 2.7, "charge_correction_in_that_eV": 2.04, "film's_bonds_changed": "none", "neighbours_Å": "O 2.16, O 2.20, O 2.21, O 2.23, O 2.31, O 2.39", "guest's_Bader_charge_e": 1.56, "cell's_moment_μB": 3.0, "guest's_Hirshfeld_moment_μB": 2.7, "highest_filled_level": {"over_the_film's_valence_edge_eV": -0.43, "share_on_the_guest": 0.86}, "lowest_empty_level": {"over_the_film's_valence_edge_eV": 2.25, "share_on_the_guest": 0.83}, "atoms_within_3.6_Å_of_the_guest_xyz": "O 1.77 0.93 -0.82; O -0.48 -0.57 -2.07; O 0.29 1.36 1.72; O -1.45 -1.35 1.02; O -1.71 1.24 -0.94; O 1.92 -1.41 -0.23; Si -1.05 0.96 -2.42; O 0.44 -1.02 2.71; Si 2.85 -0.32 -1.08; Si -0.44 -2.23 2.05; Si 1.34 2.38 -1.47; Si 0.14 0.52 3.19; O 0.19 1.99 -2.54; Si 1.30 -2.95 -0.34; O 0.74 3.15 -0.18; O 0.49 -3.11 1.05; Si 0.89 2.92 1.43; O 0.31 -2.97 -1.62; Si -0.78 -2.17 -2.52; Si -3.14 -1.29 1.04; Si -3.18 1.57 -0.20; O -3.53 0.18 0.54"}, "cell 3": {"from_its_crystal_eV": 3.35, "charge_correction_in_that_eV": 1.99, "film's_bonds_changed": "none", "neighbours_Å": "O 2.08, O 2.12, O 2.14, O 2.25, O 2.48", "guest's_Bader_charge_e": 1.55, "cell's_moment_μB": 3.0, "guest's_Hirshfeld_moment_μB": 2.75, "highest_filled_level": {"over_the_film's_valence_edge_eV": -0.77, "share_on_the_guest": 0.84}, "lowest_empty_level": {"over_the_film's_valence_edge_eV": 1.42, "share_on_the_guest": 0.84}, "atoms_within_3.6_Å_of_the_guest_xyz": "O -1.52 -0.51 1.33; O -1.01 -0.48 -1.80; O 1.63 -1.35 0.34; O 1.42 -0.02 -1.74; O -0.22 1.55 1.93; Si 2.65 -0.65 -0.81; Si 0.33 -0.76 -2.80; Si -1.43 0.62 2.56; H 2.91 1.48 0.37; Si -2.80 -1.54 0.89; Si -2.70 -0.49 -2.00; O -3.25 -0.94 -0.54; Si 1.73 -2.73 1.34"}}}}, "doubts": ["The cells are too small for a higher charge, which may be stabler."], "run_times": ["the guest's starting places, by geometry alone, 3 runs: 14 to 18 s each on 4 vCPUs (AMD EPYC 9755).", "relaxations with a learned potential, and not DFT, 18 runs (145 atoms): 4 to 36 s each on one shared H100.", "relaxations at each charge, in r²SCAN at the searches' cutoff, in our DFT code, 3 runs (145 atoms): 206 to 237 s each on one H100.", "single points in r²SCAN, then r²SCAN+rVV10, then PBEsol, with the search for lower states, in our DFT code, 12 runs (144 to 145 atoms): 53 to 376 s each on 8 vCPUs (AMD EPYC, AMD EPYC 9755).", "single points in HSE06, then DD-PBE0, with the search for lower states, in our DFT code, 3 runs (144 atoms): 16 to 21 s each on one H200.", "single points in HSE06, then DD-PBE0, with the search for lower states, in our DFT code, 9 runs (145 atoms): 37 to 58 s each on one H100.", "relaxations of the film with the guest taken out, in r²SCAN at the searches' cutoff, in our DFT code, 3 runs (144 atoms): 318 to 474 s each on 4 vCPUs (AMD EPYC 9755).", "single points in r²SCAN, with the search for lower states, in our DFT code, 3 runs (144 atoms): 77 to 127 s each on 8 vCPUs (AMD EPYC 9755).", "relaxations at each charge, in r²SCAN at the searches' cutoff, in our DFT code (145 atoms): 786 s on 4 vCPUs (AMD EPYC 9755).", "the free atom in r²SCAN, in our DFT code (1 atoms): 92 s on 8 vCPUs (AMD EPYC).", "the free atom in r²SCAN+rVV10, in our DFT code (1 atoms): 97 s on 8 vCPUs (AMD EPYC).", "the free atom in PBEsol, in our DFT code (1 atoms): 85 s on 8 vCPUs (AMD EPYC).", "the free atom in HSE06, in our DFT code (1 atoms): 114 s on 8 vCPUs (AMD EPYC).", "the free atom in DD-PBE0, in our DFT code (1 atoms): 758 s on 8 vCPUs (AMD EPYC 9755).", "the guest's own crystal, relaxed in r²SCAN, in our DFT code (1 atoms): 15 s on 8 vCPUs (AMD EPYC).", "the guest's own crystal, relaxed in r²SCAN+rVV10, in our DFT code (1 atoms): 14 s on 8 vCPUs (AMD EPYC).", "the guest's own crystal, relaxed in PBEsol, in our DFT code (1 atoms): 9 s on 8 vCPUs (AMD EPYC)."]}